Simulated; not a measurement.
{"formula": "ZnIn2S4", "space_group": "P-3m1", "property": "phonon spectrum", "method": {"name": "harmonic phonons by finite displacements in r²SCAN+rVV10", "program": "The DFT code for the forces and phonopy 4.13 for the interpolation, with our own scripts for the force constants and sums", "known_error": "In our tests of r²SCAN on insulators without moments, the highest optical frequency at Γ, without any longitudinal shift, was typically 1.3% from the measured one (91 crystals) and the entropy at 298 K 1.2% (62), with nine in ten within about 6 and 4%, but one soft polar mode was 30% too low."}, "notes": ["The force constants are from frozen waves at 4 distinct wavevectors, on a superlattice that is at least 7 Å across.", "The LO–TO splitting is from Born charges and ε∞ found by perturbation theory with r²SCAN.", "The sums over the modes are given whether or not the crystal survives to each temperature, and leave out anharmonicity and thermal expansion.", "An instability between the calculated wavevectors could be missed, as could a weak one to a uniform strain.", "The Debye temperature is that of a Debye spectrum with the same mean frequency, and can lie far from the usual one, which rests on the sound waves.", "The dispersion's lines are in the reciprocal axes of the conventional cell, and run from Γ up to the wave that doubles the primitive cell. A point with * is interpolated, which is least sure for the lowest branches, and can make a real mode imaginary. At ζ = 0 the longitudinal modes have their shift for that direction. On a superlattice under 10 Å across, a low mode with * can be off by half or more, as one was in our test of HfVGe. Here the interpolation may well make the lowest modes too soft.", "Wavevectors q are in the reciprocal axes of the conventional cell."], "caution": "Some of these results are doubtful; see the notes after them.", "values": {"has_imaginary_modes": null, "highest_frequency_cm-1": 397, "optical_frequencies_at_gamma_cm-1": [17, 17, 17, 17, 27, 27, 28, 28, 32, 40, 77, 77, 97, 124, 129, 132, 132, 132, 132, 215, 229, 246, 246, 246, 246, 259, 259, 261, 261, 271, 279, 283, 285, 315, 315, 325, 325, 388, 397], "frequencies_at_zone_boundary_cm-1": {"A": [9, 9, 9, 9, 19, 21, 23, 23, 23, 23, 29, 29, 43, 77, 77, 97, 125, 129, 132, 132, 132, 132, 229, 239, 246, 246, 246, 246, 259, 259, 261, 261, 273, 279, 285, 285, 315, 315, 325, 325, 397, 397], "L": [49, 50, 56, 61, 61, 64, 73, 74, 80, 85, 88, 106, 111, 114, 117, 138, 139, 141, 151, 151, 215, 216, 246, 251, 261, 266, 266, 267, 270, 270, 273, 277, 297, 297, 317, 319, 327, 342, 344, 353, 363, 363], "M": [50, 50, 56, 60, 62, 63, 73, 74, 80, 85, 88, 106, 111, 115, 117, 138, 139, 141, 151, 151, 215, 216, 246, 251, 261, 265, 266, 267, 270, 270, 273, 277, 297, 297, 317, 319, 327, 342, 344, 353, 363, 363]}, "dispersion_cm-1": {"(ζ, 0, 0)": {"ζ = 0": [0, 0, 0, 17, 17, 17, 17, 27, 27, 28, 28, 32, 40, 77, 77, 97, 124, 129, 132, 132, 132, 144, 215, 229, 246, 246, 246, 253, 259, 261, 261, 271, 279, 283, 285, 286, 315, 325, 325, 346, 388, 397], "ζ = 1/4*": [25, 33, 42, 45, 48, 50, 55, 57, 81, 86, 89, 94, 99, 102, 112, 119, 121, 126, 143, 143, 192, 193, 207, 226, 256, 256, 256, 265, 266, 266, 269, 269, 290, 292, 301, 315, 320, 333, 342, 354, 373, 375], "ζ = 1/2": [50, 50, 56, 60, 62, 63, 73, 74, 80, 85, 88, 106, 111, 115, 117, 138, 139, 141, 151, 151, 215, 216, 246, 251, 261, 265, 266, 267, 270, 270, 273, 277, 297, 297, 317, 319, 327, 342, 344, 353, 363, 363]}, "(ζ, ζ, 0)": {"ζ = 0": [0, 0, 0, 17, 17, 17, 17, 27, 27, 28, 28, 32, 40, 77, 77, 97, 124, 129, 132, 132, 132, 144, 215, 229, 246, 246, 246, 253, 259, 261, 261, 271, 279, 283, 285, 286, 315, 325, 325, 346, 388, 397], "ζ = 1/3*": [27, 27, 64, 64, 77, 77, 85, 85, 110, 110, 114, 114, 118, 119, 120, 131, 131, 153, 186, 186, 194, 195, 244, 244, 260, 260, 270, 270, 281, 281, 285, 286, 298, 301, 301, 302, 330, 330, 347, 358, 358, 361], "ζ = 1/2": [50, 50, 56, 60, 62, 63, 73, 74, 80, 85, 88, 106, 111, 115, 117, 138, 139, 141, 151, 151, 215, 216, 246, 251, 261, 265, 266, 267, 270, 270, 273, 277, 297, 297, 317, 319, 327, 342, 344, 353, 363, 363]}, "(0, 0, ζ)": {"ζ = 0": [0, 0, 0, 17, 17, 17, 17, 27, 27, 28, 28, 32, 40, 77, 77, 97, 125, 129, 132, 132, 132, 132, 229, 239, 246, 246, 246, 246, 259, 259, 261, 261, 273, 279, 285, 285, 315, 315, 325, 325, 397, 397], "ζ = 1/4*": [4, 4, 10, 13, 13, 20, 20, 26, 26, 28, 28, 28, 42, 77, 77, 97, 125, 129, 132, 132, 132, 132, 229, 239, 246, 246, 246, 246, 259, 259, 261, 261, 273, 279, 285, 285, 315, 315, 325, 325, 397, 397], "ζ = 1/2": [9, 9, 9, 9, 19, 21, 23, 23, 23, 23, 29, 29, 43, 77, 77, 97, 125, 129, 132, 132, 132, 132, 229, 239, 246, 246, 246, 246, 259, 259, 261, 261, 273, 279, 285, 285, 315, 315, 325, 325, 397, 397]}}, "density_of_states": {"bin_width_cm-1": 20, "percent_of_modes": [1, 5, 6, 9, 7, 8, 7, 3, 2, 2, 3, 2, 6, 14, 6, 5, 4, 5, 4, 1]}, "mean_frequency_cm-1": 193, "mean_frequency_by_element_cm-1": {"Zn": 140, "In": 119, "S": 243}, "debye_temperature_of_the_mean_frequency_K": 370, "widest_gap_cm-1": 0, "zero_point_energy_meV_per_atom": 35.9, "vibrational_free_energy_meV_per_atom": {"50 K": 35, "100 K": 30, "200 K": 11, "298 K": -19, "600 K": -151, "1000 K": -386}, "vibrational_entropy_J_per_K_mol_atoms": {"50 K": 5.0, "100 K": 12.3, "200 K": 24.5, "298 K": 33.3, "600 K": 49.9, "1000 K": 62.4}, "isochoric_heat_capacity_J_per_K_mol_atoms": {"50 K": 7.4, "100 K": 14.1, "200 K": 20.7, "298 K": 22.8, "600 K": 24.4, "1000 K": 24.7}, "isochoric_specific_heat_at_298_K_J_per_g_K": 0.377, "mean_on_site_force_constant_N_per_m": {"Zn": 110, "In": 146, "S": 127}, "rms_displacement_along_one_axis_at_298_K_Å": null, "rms_displacement_along_one_axis_at_0_K_Å": null, "rms_displacement_by_axis_at_298_K_Å": null}, "structure": {"cell": {"a": 3.883, "c": 24.777}, "sites": [["Zn", "2d", "1/3", "2/3", 0.0421], ["In", "2c", 0, 0, 0.2316], ["In", "2d", "1/3", "2/3", 0.6068], ["S", "2d", "1/3", "2/3", 0.1836], ["S", "2d", "1/3", "2/3", 0.4388], ["S", "2d", "1/3", "2/3", 0.703], ["S", "2d", "1/3", "2/3", 0.9384]], "relaxed_in": "r²SCAN+rVV10", "starting_structure": "a calculated one from the Materials Project"}, "ground_state": {"method": "r²SCAN+rVV10", "program": "dft", "energy_above_hull_meV_per_atom": 83, "magnetic_order": "none"}, "notes_on_the_results": {"notes": ["No mode is imaginary at the wavevectors that were calculated. Between them the interpolation dips to 8i cm⁻¹ in a few modes, which is probably its own error. Calculated directly at q = (1/8, 0, 0), where it gave 5i, the lowest mode is 18 cm⁻¹.", "The mode of 9 cm⁻¹ at A is within the calculation's noise of zero, and so might be imaginary.", "The optical frequencies at Γ are without the shift of the longitudinal modes, which takes none above the highest.", "The zone's boundary is listed only where a wave doubles the cell. The softest mode there has 38% of its kinetic energy on In, 32% on S and 30% on Zn, and moves the atoms mostly perpendicular to c.", "The spectrum has no gap wider than 6 cm⁻¹.", "The displacements are unsettled and may be far off, and the sums at 50 to 200 K are less sure than the rest, since they rest on the longest waves, which the interpolation makes too soft.", "The remaining notes are on the crystal's structure and ground state.", "The crystal's relaxation moved far from the starting structure.", "The crystal lies 83 meV per atom above another structure of this formula, one from the Materials Project in space group Fd-3m.", "At its size, the gap in r²SCAN+rVV10 is typically 20 to 40% too narrow, by our tests, and can be under half the real one."]}, "run_times": {"this_property": ["r²SCAN+rVV10 single point, 65 runs: from 7 s (14 atoms, 216 k-points) to 3.2 min (112 atoms, 24 k-points) on 16 vCPUs (AMD EPYC), summing to 69 min.", "r²SCAN DFPT permittivity and Born charges with their ground state (14 atoms, 144 k-points, 441-point k-mesh for the density and further k-points of its own for the field's response): 1.8 min on 16 vCPUs (AMD EPYC).", "phonopy, phonon spectrum and thermal properties from given force constants (14 atoms): 4 s on 4 vCPUs (AMD EPYC).", "phonopy, phonon density of states from given force constants (14 atoms): 2 s on 4 vCPUs (AMD EPYC).", "phonopy, phonon dispersion from given force constants (14 atoms): 2 s on 4 vCPUs (AMD EPYC).", "Together these used 19 vCPU-hours."]}}